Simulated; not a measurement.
{"formula": "Pb2MnTeO6", "space_group": "Fm-3m", "property": "magnetic ordering temperature, exchange couplings and magnons", "method": {"name": "r²SCAN linear response, with a classical Monte Carlo", "program": "The DFT code and UppASD 6.0.2", "known_error": "On insulators it came within a fifth of the measured ordering temperature for 10 of 16 in our first test, but within a quarter for only 3 of 11 in a second, where it gave 0.5 to 5 times the measured one."}, "notes": ["The spins are turned slightly, with all the electrons free to relax, and the energy is mapped on E = −Σ J e·e over pairs of unit vectors, so a positive J favours parallel spins.", "The magnons are from linear spin-wave theory without anisotropy.", "The response is on a k-mesh of 64 points, with 212 empty bands and a smearing of 0.05 eV.", "The response leaves out the U with which the crystal was relaxed.", "The Curie–Weiss temperature is much rougher than an ordering temperature, and can have the wrong sign where couplings compete.", "A coupling's neighbours are the number of such pairs that an atom of its first site has, on average.", "With the same couplings, quantum spins S would have mean-field and Curie–Weiss temperatures (S + 1)/S times as large as these classical ones.", "For Cr, Mn, Fe and Ni, r²SCAN's couplings are about 1.1 to 1.7 times too strong (judging by Alaei et al., arXiv:2504.15764). Classical spins order too low, which partly hides that in the temperature.", "The values leave out spin–orbit coupling.", "The remaining notes are on the crystal's structure and ground state.", "In our tests on oxides, the gap in r²SCAN with a U missed measured ones by 0.5 eV on average, and was about as often too wide as too narrow.", "With spin–orbit coupling a gap in r²SCAN+U is usually too narrow, so it needn't be nearer the real one than the gap without.", "r²SCAN+U can choose the wrong magnetic order, or give one to a crystal that really has none."], "caution": "Some of these results are doubtful; see the notes after them.", "structure": {"cell": {"a": 8.099}, "sites": [["Pb", "8c", 0.25, 0.25, 0.25], ["Mn", "4a", 0, 0, 0], ["Te", "4b", 0.5, 0.5, 0.5], ["O", "24e", 0.262, 0, 0]], "relaxed_in": "r²SCAN+U (U = 1.7 eV on Mn)", "starting_structure": "a calculated one from the Open Quantum Materials Database"}, "values": {"neel_temperature_K": 54, "mean_field_temperature_K": 119, "curie_weiss_temperature_K": -290, "model_keeps_the_order": true, "magnon_bandwidth_meV": 23, "fastest_magnon_speed_km_per_s": 14, "slowest_magnon_speed_km_per_s": 4.2, "mean_spins_with_what_they_induce_μB": {"Mn": 4.93}, "chief_couplings": [{"pair": "Mn–Mn", "distance_Å": 5.73, "neighbours": 12, "spins": "67% opposed", "J_meV": -6.66}, {"pair": "Mn–Mn", "distance_Å": 8.1, "neighbours": 6, "spins": "parallel", "J_meV": 0.78}, {"pair": "Mn–Mn", "distance_Å": 9.92, "neighbours": 16, "spins": "opposed", "J_meV": 0.05}, {"pair": "Mn–Mn", "distance_Å": 9.92, "neighbours": 8, "spins": "parallel", "J_meV": 0.0}]}, "ground_state": {"method": "r²SCAN+U", "program": "dft", "energy_above_hull_meV_per_atom": 27, "magnetic_order": "antiferromagnetic"}, "notes_on_the_results": {"notes": ["In this calculation it is an insulator.", "All of one atom's couplings add up to: Mn +29.4 meV. In such a sum each counts as positive where it favours this order. The model fades them out between 7 and 14 Å, and each sum is of the faded ones, though the chief couplings are given whole. Pairs that the crystal's symmetry relates have different couplings in this order, which no Heisenberg model on a rigid lattice would give. The couplings are therefore averaged, and then add up to: Mn +30.9 meV. In the model, parallel spins lie 53 meV per spin above this order, with the structure held.", "In the model this order is stable against every small turn, so no spiral, canting or other order lies lower. That is for the averaged couplings. With those that were calculated, a small turn lowers this order's energy.", "Couplings that oppose this order cancel 47% of those that favour it. The Monte Carlo's figure is sensitive to errors in that share.", "In our tests this response put near neighbours' couplings up to about 4 meV too far in favour of the order that it started from. With couplings as weak as these, that can decide whether the order is stable, and raise its temperature and its magnons' energies and speeds."]}, "run_times": {"this_property": ["r²SCAN single point (20 atoms, 64 k-points, spin-polarised, light settings): 12 s on 4 vCPUs (AMD EPYC).", "r²SCAN single point with exchange couplings (20 atoms, 64 k-points, spin-polarised): 84 s on 16 vCPUs (AMD EPYC).", "UppASD, classical Heisenberg Monte Carlo temperature scan with the model's ground state and spin waves (2 spins and 78 couplings per cell, supercells of some thousands of spins): 27 s on 16 vCPUs (AMD EPYC).", "Together these used 30 vCPU-minutes."]}}